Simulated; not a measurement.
{"property": "binding energies and charge levels of a defect pair", "host": "β-Ga₂O₃", "formula": "Ga2O3", "space_group": "C2/m", "defect": "Zr on a site of Ga next to a vacancy of O", "symbol": "Zr_Ga–v_O", "method": "The defects' values and the gaps are calculated by DFT, and not measured. The main ones are the hybrid HSE06's, with PBE0's and r²SCAN's beside them where those were obtained. The program is the DFT code, a plane-wave PAW code, at 420 eV, with one mean-value k-point in each supercell. In every functional the cell is held at r²SCAN's lattice, and the host's sites and the distances between them are r²SCAN's. At each charge r²SCAN relaxed many starts in the small cell (sites, bonds made or broken, spins and random moves), and the best of those in the main cell. HSE06 then relaxed the best few at the charges that might be stable, with further starts where a carrier might settle on one atom. PBE0, whose gap is wider, relaxed HSE06's lowest states again. Charged cells have Kumagai and Oba's correction (Phys. Rev. B 89, 195205), by our own code, with the static permittivity. Band edges are the perfect crystal's in the same functional, a hybrid's from a coarse mesh plus r²SCAN's change to a fine one, and they aren't shifted to the measured gap. A state of the pair counts only if its parts' own sites are within 1.33 times the shortest distance between such sites, or a guest that has left its site is itself that near. A charge that had seemed stable with them further apart had a second search, for nearest pairs alone. Some of the pair's states weren't run in PBE0 or the large cell. A hybrid's band edges have the atoms where its own relaxed perfect supercell has them. As a check of the size, r²SCAN's lowest structures were relaxed again in the large cell. There is no spin–orbit coupling, dispersion term or vibrational energy. Each run's spin is collinear and fixed. Open shells with no net spin were tried only on dangling bonds in a covalent crystal, or where some moments had turned over by themselves. Holes on separate anions were mostly tried only with parallel spins, so their net spin is undecided.", "known_error": "Against 60 measured levels of pairs, most of them in Si and none a deep one in an oxide, this method's HSE06 missed by 0.09 eV on average and by at most 0.42, so close levels or spins may be in the wrong order, and 14 of the 60 came out metastable or at or beyond a band's edge. Against 18 measured binding energies HSE06 missed by 0.21 eV on average and by at most 0.74, nearly always binding too strongly. Other functionals' values weren't checked against measurements. Levels in wide-gap oxides and nitrides are probably less sure, since they move with the share of exact exchange. The large cell moved about 95% of r²SCAN's levels and bindings by 0.09 eV or less, though it tends to move a layered host's further. Searching 61 defects again, with three times the random moves, found a lower state in HSE06 for 5 of them, by 0.2 to 0.5 eV, and at 7 of 183 stable charges.", "definitions": "The two parts are nearest neighbours of their kinds of site, and an interstitial lies beside its partner or on an atom beside it. A binding energy is the separate parts' energy less the pair's, so it's positive where they attract. At a fixed charge the parts share it in the cheapest way that their counted states allow, which may leave a hole (h⁺) or an electron (e⁻) to the crystal. At a given Fermi level each has its own stable charge, and electrons come and go at that level. A neutral defect is the lowest of its neutral state and its charged ones with their carriers given to the crystal, at the band's edge or self-trapped. Each charge has the lowest sites, shape and spin that were found for it, so a level may join states on unlike sites. Levels are thermodynamic. Stable charges, structures and unlabelled values are HSE06's. A level at or just beyond an edge is of a localised state, and may lie inside the real gap, above all where HSE06's is too narrow. Another functional's values are for the same charges, from its own valence band, and may lie outside its own gap. They're left out where no such state was obtained in it, or its lowest isn't counted. A state isn't counted if a carrier has over 30% of its weight spread on the far half of the atoms, so shallow, hydrogen-like levels are missing, and such a donor or acceptor shows as charged across the gap. Nor is one in which the host breaks down at an extreme charge, by joining its anions with more holes than the parts bring or by further atoms leaving their sites, though most that have a milder charge's shape do count, as do most pairs with v_O at +2. Such states weren't searched in full. Where a note says that a state is so much lower as another defect, with its parts further apart or in a distorted cell, that is before any charge correction. A state's energy is its cell's less the perfect cell's, with its electrons exchanged at the valence band's top and no reservoir for its atoms. Its nearest atoms are in Å from its middle. An atom's moment is the spin in its share of the cell, which can be a neighbour's dangling bond's. A small v is a vacancy.", "notes_with_values_in_HSE06_unless_they_name_another_method": ["Some of these results are doubtful; see the notes after them."], "band_gap_eV": {"HSE06": 4.2, "PBE0": 4.91, "r2SCAN": 3.03}, "binding_energies": {"at_fixed_charge": [{"reaction": "Zr_Ga(+1) + v_O(+2) → Zr_Ga–v_O(+3)", "binding_eV": {"HSE06": -1.05, "r2SCAN": -0.99}}, {"reaction": "Zr_Ga(+1) + v_O(0) → Zr_Ga–v_O(+1)", "binding_eV": {"HSE06": -0.51, "PBE0": -0.51, "r2SCAN": -0.49, "r2SCAN_in_the_large_cell": -0.51}}, {"reaction": "Zr_Ga(+1) + v_O(0) + e⁻ → Zr_Ga–v_O(0)", "binding_eV": {"HSE06": -0.4}}], "by_fermi_level_in_HSE06": [{"fermi_level": "the host's own trapped hole's", "reaction": "Zr_Ga(+1) + v_O(+2) → Zr_Ga–v_O(+3)", "binding_eV": {"HSE06": -1.05}}, {"fermi_level": "mid-gap", "reaction": "Zr_Ga(+1) + v_O(+2) → Zr_Ga–v_O(+3)", "binding_eV": {"HSE06": -1.05}}, {"fermi_level": "the conduction band's bottom", "reaction": "Zr_Ga(+1) + v_O(0) + e⁻ → Zr_Ga–v_O(0)", "binding_eV": {"HSE06": -0.4}}], "between_neutral_defects_in_HSE06": {"binding_eV": {"HSE06": -0.4}, "with_their_carriers_in_the_crystal": ["Zr_Ga(+1)"]}}, "stable_charges_in_HSE06": [3, 1, 0], "charge_transition_levels": [{"transition": "(+3/+1)", "above_valence_band_eV": {"HSE06": 2.49, "r2SCAN": 1.55}, "below_conduction_band_in_HSE06_eV": 1.71}, {"transition": "(+1/0)", "above_valence_band_eV": {"HSE06": 4.09, "PBE0": 4.47, "r2SCAN": 3.12, "r2SCAN_in_the_large_cell": 3.12}, "below_conduction_band_in_HSE06_eV": 0.11}], "levels_of_metastable_charges_between": [{"transition": "(+3/+2)", "above_valence_band_eV": {"HSE06": 3.12, "r2SCAN": 2.12}, "below_conduction_band_in_HSE06_eV": 1.08}, {"transition": "(+2/+1)", "above_valence_band_eV": {"HSE06": 1.86, "r2SCAN": 0.97}, "below_conduction_band_in_HSE06_eV": 2.34}], "levels_at_or_just_beyond_an_edge_in_HSE06": [{"transition": "(0/-1)", "above_valence_band_eV": {"HSE06": 4.52, "r2SCAN": 3.64}, "below_conduction_band_in_HSE06_eV": -0.32}], "parts_alone": {"Zr_Ga": {"stable_charges_in_HSE06": [1], "charge_transition_levels": []}, "v_O": {"stable_charges_in_HSE06": [2, 0], "charge_transition_levels": [{"transition": "(+2/0)", "above_valence_band_eV": {"HSE06": 2.76, "PBE0": 3.14, "r2SCAN": 1.8, "r2SCAN_in_the_large_cell": 1.79}, "below_conduction_band_in_HSE06_eV": 1.44}], "levels_of_metastable_charges_between": [{"transition": "(+2/+1)", "above_valence_band_eV": {"HSE06": 3.31, "PBE0": 3.69, "r2SCAN": 2.27, "r2SCAN_in_the_large_cell": 2.26}, "below_conduction_band_in_HSE06_eV": 0.89}, {"transition": "(+1/0)", "above_valence_band_eV": {"HSE06": 2.21, "PBE0": 2.59, "r2SCAN": 1.32, "r2SCAN_in_the_large_cell": 1.31}, "below_conduction_band_in_HSE06_eV": 1.99}]}}, "states": [{"method": "HSE06", "charge": 3, "stable_for_fermi_levels_eV": [0.0, 2.49], "net_spin_μB": 0, "structure": "One Ga lies between the sites, with 4 O at 1.79 to 2.03 Å. One Zr lies 0.30 Å from a 6-fold site of Ga, with 5 O at 1.92 to 2.12 Å. A 4-fold site of Ga is empty, 1.02 Å from the Ga and 3.73 Å from the Zr. A 4-fold site of O is empty, 2.88 Å from the Ga and 2.37 Å from the Zr. The two empty sites are 1.87 Å apart. Those two atoms are 4.55 Å apart.", "energy_eV": {"HSE06": 154.794}, "of_which_Kumagai_Oba_correction_eV": 1.338, "nearest_atoms": ["Ga -1.37 -0.41 1.47", "Zr 1.03 1.27 -2.02", "O -0.12 -0.41 2.76", "O -1.48 -1.94 0.53", "O -1.48 1.13 0.53", "O 1.38 2.81 -3.10", "O -0.98 1.10 -2.11", "O 1.28 -0.53 -2.92", "O -3.40 -0.41 1.51", "O 2.90 0.99 -1.09", "O 0.85 2.58 -0.37", "Ga 2.97 -0.44 0.39", "Ga 1.03 -2.17 -1.93", "O 2.81 -1.85 -1.10", "O -2.30 1.09 3.51", "O -2.30 -1.92 3.51"], "next_state_found": {"method": "HSE06", "higher_by_eV": {"HSE06": 0.36}, "net_spin_μB": 0, "structure": "One Zr lies between the sites, with 6 O at 1.94 to 2.31 Å. A 4-fold site of Ga is empty, 1.21 Å from the Zr. A 3-fold site of O is empty, 3.03 Å from the Zr. The two empty sites are 1.83 Å apart."}}, {"method": "HSE06", "charge": 2, "stable_for_fermi_levels_eV": null, "net_spin_μB": 1, "structure": "One Zr lies on a 6-fold site of Ga, with 5 O at 1.96 to 2.15 Å. A 4-fold site of O is empty, 2.16 Å from the Zr. Its largest moments, in μB, are 0.41 on Ga and 0.12 on Zr.", "energy_eV": {"HSE06": 157.911}, "of_which_Kumagai_Oba_correction_eV": 0.703}, {"method": "HSE06", "charge": 1, "stable_for_fermi_levels_eV": [2.49, 4.09], "net_spin_μB": 0, "structure": "One Zr lies on a 6-fold site of Ga, with 5 O at 1.99 to 2.15 Å. A 3-fold site of O is empty, 2.00 Å from the Zr.", "energy_eV": {"HSE06": 159.771}, "of_which_Kumagai_Oba_correction_eV": 0.206, "nearest_atoms": ["Zr 0.99 0.00 0.14", "Ga -1.93 -1.30 -0.42", "Ga -1.94 1.31 -0.42", "O 1.22 1.58 -1.04", "O 1.22 -1.58 -1.04", "O 2.89 0.00 0.83", "O 0.76 -1.53 1.63", "O 0.75 1.53 1.63", "O -1.53 0.00 2.50"], "next_state_found": {"method": "HSE06", "higher_by_eV": {"HSE06": 0.45}, "net_spin_μB": 0, "structure": "One Zr lies on a 6-fold site of Ga, with 5 O at 2.00 to 2.14 Å. A 3-fold site of O is empty, 1.93 Å from the Zr."}}, {"method": "HSE06", "charge": 0, "stable_for_fermi_levels_eV": [4.09, 4.2], "net_spin_μB": 1, "structure": "One Zr lies on a 6-fold site of Ga, with 5 O at 2.08 to 2.24 Å. A 3-fold site of O is empty, 1.68 Å from the Zr. Its largest moments, in μB, are 0.41 on Zr, 0.15 on Ga and 0.15 on Ga.", "energy_eV": {"HSE06": 163.859}, "of_which_Kumagai_Oba_correction_eV": 0, "nearest_atoms": ["Zr 0.82 0.00 0.15", "Ga -1.69 -1.36 -0.40", "Ga -1.69 1.36 -0.41", "O 1.45 -1.59 -1.03", "O 1.45 1.59 -1.03", "O 0.91 -1.57 1.64", "O 0.91 1.57 1.64", "O 2.95 0.00 0.87", "O -1.33 0.00 2.46"]}, {"method": "HSE06", "charge": -1, "stable_for_fermi_levels_eV": null, "net_spin_μB": 0, "structure": "One Zr lies 0.37 Å from a 6-fold site of Ga, with 5 O at 2.14 to 2.34 Å and 2 Ga at 2.74 Å. A 3-fold site of O is empty, 1.57 Å from the Zr.", "energy_eV": {"HSE06": 168.379}, "of_which_Kumagai_Oba_correction_eV": 0.092}], "search": {"charges_tried": [-1, 0, 1, 2, 3], "r2SCAN_relaxations_in_the_small_cell": 369, "r2SCAN_relaxations_in_the_main_cell": 40, "HSE06_relaxations": 13}, "host_crystal": {"lattice": "relaxed in r²SCAN", "primitive_cell_Å": ["0.0000 3.0389 0.0000", "-1.3883 0.0000 5.6397", "6.1273 -1.5195 0.0024"], "atoms_Å": ["Ga 0.7000 0.0000 1.6630", "Ga 4.0390 1.5195 3.9792", "Ga 3.9246 0.0000 1.0480", "Ga 0.8144 1.5195 4.5941", "O 1.1667 0.0000 3.4363", "O 3.5723 1.5195 2.2059", "O 2.0360 0.0000 0.3591", "O 2.7030 1.5195 5.2830", "O 5.0319 0.0000 4.2674", "O -0.2929 1.5195 1.3748"], "static_permittivity_in_r2SCAN_xx_yy_zz": [10.2, 10.4, 12.2], "supercells": {"small": {"atoms": 80, "nearest_image_Å": 9.5}, "main": {"atoms": 170, "nearest_image_Å": 12.6, "matrix": [[-2, -2, -1], [-4, 1, 0], [1, -1, -2]], "k_point": [0.23, -0.188, -0.083]}, "large": {"atoms": 340, "nearest_image_Å": 16.3}}}, "notes_on_the_results": {"notes_with_values_in_HSE06_unless_they_name_another_method": ["Zr_Ga–v_O(+3) was, in r²SCAN, 0.26 eV lower with its parts further apart, which isn't counted.", "Zr_Ga–v_O(+3) was, in HSE06, 0.24 eV lower with its parts further apart, which isn't counted.", "Zr_Ga–v_O(+2) was, in r²SCAN, 0.56 eV lower with its parts further apart, which isn't counted.", "In HSE06 the host traps a hole by itself, 0.24 eV from the band's edge, so a further one that a defect holds no more than 0.05 eV deeper isn't counted."]}, "run_times": ["search of many r²SCAN relaxations, four at a time, in the small cell, 11 runs (79 to 80 atoms): 675 to 2,745 s each on 16 vCPUs (AMD EPYC, Intel Xeon).", "r²SCAN relaxation, in the main cell, 41 runs: 52 to 375 s each on 8 vCPUs (AMD EPYC, Intel Xeon).", "HSE06 band edges, in the primitive cell (10 atoms): 16 s on 32 vCPUs (AMD EPYC).", "r²SCAN band edges, in the primitive cell, 2 runs (10 atoms): 4 to 44 s each on 32 vCPUs (AMD EPYC).", "HSE06 relaxation, in the main cell, 11 runs: 7 to 14 s each on one H100.", "r²SCAN relaxation, in the large cell: 58 s on 32 vCPUs (AMD EPYC).", "r²SCAN relaxation, in the large cell, 3 runs: 6 to 9 s each on one H100.", "PBE0 relaxation, in the main cell, 4 runs: 6 to 10 s each on one H100.", "PBE0 band edges, in the primitive cell (10 atoms): 13 s on 32 vCPUs (AMD EPYC).", "HSE06 relaxation, in the main cell, 3 runs: 364 to 1,406 s each on 16 vCPUs (Intel Xeon).", "HSE06 band edges, in the primitive cell (10 atoms): 73 s on 16 vCPUs (Intel Xeon).", "PBE0 band edges, in the primitive cell (10 atoms): 32 s on 16 vCPUs (Intel Xeon)."]}